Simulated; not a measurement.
{"formula": "Fe2(SO4)3", "space_group": "P2_1/c", "property": "magnetic ground state among collinear orders", "method": {"name": "r²SCAN+U (U = 2.5 eV on Fe)", "program": "dft", "known_error": "On oxides and halides with a U in our tests, it told rightly whether a magnet has a net moment or is an antiferromagnet in 158 of 184, missed measured ordered moments by 0.3 μB on average, and gave an order to 10 of 11 that really have none. Its competing phases and elements may have used any of our builds. Put on one zero, their energies agreed within 0.13 meV per atom in nine of ten, but about one magnetic run in fifty ended in another state."}, "notes": ["The moments are spins alone, and a site's is that within a sphere whose radius is about 0.4 of its atom's shortest bond.", "A label such as Fe1 counts that element's sites, in the structure's order.", "In our tests on oxides, the gap in r²SCAN with a U missed measured ones by 0.5 eV on average, and was about as often too wide as too narrow."], "caution": "Some of these results are doubtful; see the notes after them.", "values": {"magnetic_order": "ferrimagnetic", "kind_of_order_is_decided_in_this_method": true, "net_moment_μB_per_formula_unit": 0.0, "site_moments_μB": {"Fe1": 4.06, "Fe2": -4.05, "O1": 0.05, "O2": 0.06, "O3": 0.06, "O4": 0.05, "O5": -0.06, "O6": -0.05, "O7": 0.06, "O8": -0.06, "O9": 0.06, "O10": -0.06, "O11": -0.06, "O12": -0.05}, "list_of_orders": [{"order": "the ground state's order (spins opposed in all of the Fe1–Fe2 pairs at 4.59 Å, none of the Fe2–Fe2 pairs at 4.92 Å and all of the Fe1–Fe2 pairs at 5.21 Å)", "energy_meV_per_magnetic_atom": -16.0}, {"order": "spins opposed in none of the Fe1–Fe2 pairs at 4.59 Å, all of the Fe2–Fe2 pairs at 4.92 Å and none of the Fe1–Fe2 pairs at 5.21 Å", "energy_meV_per_magnetic_atom": -15.4}, {"order": "spins opposed in half of the Fe1–Fe2 pairs at 4.59 Å, half of the Fe2–Fe2 pairs at 4.92 Å and half of the Fe1–Fe2 pairs at 5.21 Å", "energy_meV_per_magnetic_atom": -14.5}, {"order": "parallel spins", "energy_meV_per_magnetic_atom": 0}]}, "structure": {"cell": {"a": 8.328, "b": 8.586, "c": 14.247, "beta": 124.97}, "sites": [["Fe", "4e", 0.1323, 0.0338, 0.3835], ["Fe", "4e", 0.3683, 0.0344, 0.1152], ["S", "4e", 0.0364, 0.6159, 0.6453], ["S", "4e", 0.2552, 0.1197, 0.6511], ["S", "4e", 0.4567, 0.7477, 0.9946], ["O", "4e", 0.0343, 0.7269, 0.1859], ["O", "4e", 0.1077, 0.5029, 0.7388], ["O", "4e", 0.1177, 0.0814, 0.6811], ["O", "4e", 0.1633, 0.0898, 0.529], ["O", "4e", 0.1651, 0.0735, 0.9496], ["O", "4e", 0.1685, 0.6121, 0.6074], ["O", "4e", 0.2666, 0.6724, 0.9485], ["O", "4e", 0.3023, 0.213, 0.1758], ["O", "4e", 0.3843, 0.1343, 0.4382], ["O", "4e", 0.4336, 0.0235, 0.7194], ["O", "4e", 0.4594, 0.6902, 0.3989], ["O", "4e", 0.4853, 0.627, 0.5734]], "relaxed_in": "r²SCAN+U (U = 2.5 eV on Fe)", "starting_structure": "a measured one from the Crystallography Open Database"}, "ground_state": {"method": "r²SCAN+U", "program": "dft", "energy_above_hull_meV_per_atom": 0}, "notes_on_the_results": {"notes": ["By their coarse meshes of k-points, the list's energies can be several meV off.", "Its volume ends 6% larger than in the measured structure from which it began, which is beyond the usual error.", "Its opposed Fe moments are equal, as in an antiferromagnet, and it counts as ferrimagnetic only because no symmetry relates their sites. Spins are opposed in all of the Fe1–Fe2 pairs at 4.59 Å and in none of the Fe2–Fe2 pairs at 4.92 Å.", "This is the lowest state found from 53 collinear starts. The list's distances and energies, per Fe, are from rougher runs with fewer k-points, on the structure relaxed from parallel spins. With the full k-points, and relaxed only where that promised a gain, this state lies 16.0 meV per Fe below parallel spins. Relaxing this order promised next to no gain, so its structure is the one to which the parallel start relaxed. The list leaves out further states, from −13.7 up."]}}